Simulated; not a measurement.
{"series": "Films of CaRh2Ge2 (space group I4/mmm) with diffuse faces", "what_changes": "the face and the current's direction", "about": "These values are gathered from the members' own records, and the series may have further members that aren't given here. A pair of members is compared in the methods that have both. The methods disagree on it if two put it in opposite orders, each by more than any stated margin, and it's otherwise too close to tell if one is within that margin. Signs are counted likewise. A percentage is null where the mean size is within the margin. Agreement between methods doesn't show that they're right.", "quantities": [{"quantity": "the resistivity at 10 nm and 295 K, in µΩ cm", "methods_and_checks": ["Plane-wave PAW DFT, on perfect crystals, each at its functional's own 0 K lattice. Each film or square line is a flawless single crystal at 295 K, with the bulk's bands, and with walls that are assumed to scatter every electron diffusely. Grain boundaries, liners, surface states and confinement are left out, so the narrowest widths only show that model's limit. It's solved in the relaxation-time approximation, in which each state takes the transport time of the nearest patch of the Fermi surface in the bulk's full Boltzmann solution for scattering by phonons. A mean is over 192 evenly spread orientations, as for long grains in series. This model passed its lab check on elemental metals' films. With diffuse faces the main method differed from 16 measured rises in resistivity of thin single-crystal films, of 6 elemental metals and nearly all from one laboratory, by 39% on average (12 too low), where our limit for passing is 50%, and gave about half of the one magnet's. It differed from 12 less certain values by a factor of 1.5 on average. An earlier study of this model missed a stricter limit on more films. Lines are unchecked. No compound has a firm check. The indices count a conventional cell whose a, b and c are 4.14, 4.14 and 10.41 Å."], "members": [{"member": "(001), with the current along [100]", "r²SCAN": 30.2, "PBEsol": 30.8, "RPBE": 30.4, "r²SCAN with spin–orbit coupling": 30.2}, {"member": "(001), with the current at right angles to [100]", "r²SCAN": 30.2, "PBEsol": 30.8, "RPBE": 30.4, "r²SCAN with spin–orbit coupling": 30.2}, {"member": "(100), with the current along [010]", "r²SCAN": 26.3, "PBEsol": 26.5, "RPBE": 27.5, "r²SCAN with spin–orbit coupling": 26.6}, {"member": "(100), with the current at right angles to [010]", "r²SCAN": 13.9, "PBEsol": 13.9, "RPBE": 15.5, "r²SCAN with spin–orbit coupling": 14.1}, {"member": "(110), with the current along [1-10]", "r²SCAN": 26.2, "PBEsol": 26.3, "RPBE": 28.7, "r²SCAN with spin–orbit coupling": 26.2}, {"member": "(110), with the current at right angles to [1-10]", "r²SCAN": 14.7, "PBEsol": 14.6, "RPBE": 16.3, "r²SCAN with spin–orbit coupling": 14.8}, {"member": "(101), with the current along [010]", "r²SCAN": 27.6, "PBEsol": 27.8, "RPBE": 28.7, "r²SCAN with spin–orbit coupling": 27.8}, {"member": "(101), with the current at right angles to [010]", "r²SCAN": 17.0, "PBEsol": 16.5, "RPBE": 18.7, "r²SCAN with spin–orbit coupling": 17.1}, {"member": "(111), with the current along [1-10]", "r²SCAN": 26.3, "PBEsol": 26.4, "RPBE": 28.7, "r²SCAN with spin–orbit coupling": 26.3}, {"member": "(111), with the current at right angles to [1-10]", "r²SCAN": 15.3, "PBEsol": 15.1, "RPBE": 17.0, "r²SCAN with spin–orbit coupling": 15.5}], "agreement": {"margin": 0.2, "all methods": {"on_each_member's_sign": {"agree": 10, "disagree": 0}, "on_each_pair's_order": {"agree": 39, "disagree": 2, "too_close_to_tell": 4}}, "PBEsol against r²SCAN": {"on_each_member's_sign": {"agree": 10, "disagree": 0}, "on_each_pair's_order": {"agree": 41, "disagree": 0, "too_close_to_tell": 4}, "mean_difference": 0.1, "mean_absolute_difference_as_percent_of_the_mean_size": 1.1, "mean_absolute_difference_in_changes_between_members_as_percent_of_their_mean_size": 5.1}, "RPBE against r²SCAN": {"on_each_member's_sign": {"agree": 10, "disagree": 0}, "on_each_pair's_order": {"agree": 39, "disagree": 0, "too_close_to_tell": 6}, "mean_difference": 1.42, "mean_absolute_difference_as_percent_of_the_mean_size": 6.2, "mean_absolute_difference_in_changes_between_members_as_percent_of_their_mean_size": 11.8}, "r²SCAN with spin–orbit coupling against r²SCAN": {"on_each_member's_sign": {"agree": 10, "disagree": 0}, "on_each_pair's_order": {"agree": 41, "disagree": 0, "too_close_to_tell": 4}, "mean_difference": 0.11, "mean_absolute_difference_as_percent_of_the_mean_size": 0.5, "mean_absolute_difference_in_changes_between_members_as_percent_of_their_mean_size": 1.7}}}]}